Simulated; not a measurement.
{"formula": "ZrC", "space_group": "Fm-3m", "property": "thermal expansion", "method": {"name": "the quasi-harmonic approximation to first order (Grüneisen's relation), by finite displacements in r²SCAN", "program": "The DFT code for the forces and stresses, with our own scripts for the phonons and their sums", "known_error": "In our test of r²SCAN on 24 metals, mostly elements, the mean coefficient near 300 K was typically 10% from the measured one, and nine in ten were within 27%."}, "notes": ["The phonons are frozen waves at 5 special wavevectors, in supercells of up to 8 atoms, with the crystal pulled and pushed by up to 0.8%.", "The modes and the stiffness are kept as at 0 K, so above 300 K a real crystal's coefficient usually rises further than these do.", "The full quasi-harmonic approximation, which lets the crystal soften as it swells and here, as a simplification, takes each frequency as a straight line in the strain, is no surer than the first order.", "In our test, a finer set of wavevectors typically moved the Grüneisen parameter of a group of modes by under 0.1, but by up to 0.4, and its mean frequency by up to 6%.", "The listed modes are at the volume of 0 K, and their Grüneisen parameters are for pressure from all sides. A single mode's is less sure than a group's, above all at a low frequency.", "Left out are defects, melting and other changes of phase, and any anharmonicity beyond the modes' shift with strain.", "A mean coefficient is over the directions, and at one temperature unless a range is named. The bulk moduli are Reuss's bound. Those at 0 and 300 K are the static lattice's at those temperatures' volumes, so they have only the softening that comes from swelling. The modes are grouped by frequency, and their Grüneisen parameters are weighted by heat capacity. Those, the thermal pressures and any compliances are at the volume of 0 K with zero-point motion, and the mean coefficient is the thermal pressure over three times the modulus there.", "Wavevectors q are in the reciprocal axes of the conventional cell."], "values": {"mean_linear_expansion_at_300_K_1e-6_per_K": 5.8, "mean_linear_expansion_by_temperature_1e-6_per_K": {"100 K": 2.2, "200 K": 4.6, "300 K": 5.8, "400 K": 6.5, "500 K": 6.8, "700 K": 7.1, "1000 K": 7.3, "1300 K": 7.4}, "mean_linear_expansion_from_300_to_1000_K_1e-6_per_K": 6.9, "fully_quasi_harmonic_expansion_at_300_K_1e-6_per_K": 6.0, "mean_gruneisen_parameter_at_300_K": 1.65, "mean_frequency_by_half_of_the_modes_cm-1": {"lower": 212, "upper": 529}, "gruneisen_parameter_by_half_of_the_modes": {"lower": 1.8, "upper": 1.5}, "part_of_mean_expansion_by_half_of_the_modes_1e-6_per_K": {"lower": 3.8, "upper": 2.0}, "thermal_pressure_at_300_K_MPa_per_K": 4.0, "zero_point_swelling_percent_of_volume": 0.56, "volume_at_300_K_Å3_per_atom": 13.18, "density_at_300_K_g_per_cm3": 6.5, "static_bulk_modulus_GPa": 230, "bulk_modulus_at_0_K_GPa": 226, "bulk_modulus_at_300_K_GPa": 224, "heat_capacity_at_constant_pressure_at_300_K_J_per_K_mol_atoms": 19.2, "specific_heat_at_300_K_J_per_g_K": 0.371, "electrons_part_of_heat_capacity_J_per_K_mol_atoms": 0.1, "calculated_wavevectors": [{"at": "q = (1/4, 1/4, 1/4)", "percent_of_zone": 12.5, "modes_as_cm-1_and_gruneisen_parameter": [[133, 2.0], [133, 2.0], [225, 1.22], [458, 1.78], [458, 1.78], [593, 1.25]]}, {"at": "q = (1/2, 0, 0)", "percent_of_zone": 12.5, "modes_as_cm-1_and_gruneisen_parameter": [[152, 1.0], [152, 1.0], [212, 2.24], [420, 2.0], [420, 2.0], [597, 1.16]]}, {"at": "q = (3/4, 1/4, 1/4)", "percent_of_zone": 37.5, "modes_as_cm-1_and_gruneisen_parameter": [[191, 2.11], [214, 1.98], [279, 1.55], [481, 1.53], [535, 1.34], [599, 1.18]]}, {"at": "q = (1/2, 1/2, 0)", "percent_of_zone": 25.0, "modes_as_cm-1_and_gruneisen_parameter": [[171, 2.62], [201, 1.4], [280, 1.45], [487, 1.59], [527, 1.41], [633, 1.17]]}, {"at": "W", "percent_of_zone": 12.5, "modes_as_cm-1_and_gruneisen_parameter": [[238, 1.91], [238, 1.91], [246, 1.56], [515, 1.33], [515, 1.33], [589, 1.26]]}]}, "measured": ["The measured heat capacity is 18.95 ± 0.4 J/(K·mol of atoms), at 298 K (quoted by Ushakov et al., Materials, 2019).", "Measured: bulk modulus 214.2 GPa (NaCl type (B1), 298 K, porous sample, density 6.118 g/cm3).", "Measured: bulk modulus 206 GPa (298 K).", "Measured: bulk modulus 209 GPa (ultrasonic).", "Measured: density 6.66 g/cm³ (face-centred cubic, theoretical density).", "Measured: density 6730 kg/m³.", "Measured: density 6.6 g/cm³ (cubic, 293 K).", "Measured: heat capacity 37.8 J/(mol K), or 18.9 J/(K·mol of atoms) (B1).", "Measured: heat capacity 37.9 J/(mol K) (298 K).", "Measured: heat capacity 38 J/(mol K).", "Measured: linear thermal expansion coefficient 6.74 10⁻⁶/K (NaCl type, ceramic, 293 to 1273 K).", "Measured: linear thermal expansion coefficient 6.66 10⁻⁶/K (ceramic, 298 to 1073 K, hot-pressed or sintered).", "Measured: linear thermal expansion coefficient 6.73 10⁻⁶/K (B1).", "Measured: volume 12.98 Å³/atom (298 K, diffraction)."], "structure": {"cell": {"a": 4.711}, "sites": [["Zr", "4a", 0, 0, 0], ["C", "4b", 0.5, 0.5, 0.5]], "relaxed_in": "r²SCAN", "starting_structure": "a measured one from the Crystallography Open Database"}, "ground_state": {"method": "r²SCAN", "program": "dft", "energy_above_hull_meV_per_atom": 0, "magnetic_order": "none"}, "notes_on_the_results": {"notes": ["The wavevectors were chosen by the learned potentials PET-OMAD and PET-MAD, which give 6.0 and 5.3 × 10⁻⁶/K for the mean coefficient at 300 K, on structures that the potentials relaxed and DFT didn't. In our tests such a set typically missed a denser one's mean coefficient by 1%, and one time in ten by 4%.", "No mode at these wavevectors has a negative Grüneisen parameter.", "In DFT the crystal has no imaginary mode at the wavevectors that were calculated for these numbers, near the volume that zero-point motion gives it. The electrons are smeared by 0.25 eV, which can hide an instability that comes from states near the Fermi level. The crystal is stable throughout the zone in the learned potentials PET-OMAD, PET-MAD and PET-OMat, on structures that the potentials relaxed and DFT didn't.", "A separate calculation of its harmonic spectrum, by frozen waves, found no imaginary mode at its own wavevectors."]}, "run_times": {"this_property": ["The learned potential PET-OMAD, relaxation, and quasi-harmonic phonons in supercells (2-atom unit cell): 27 s on 4 vCPUs (AMD EPYC).", "The learned potential PET-MAD, relaxation, and quasi-harmonic phonons in supercells (2-atom unit cell): 37 s on 4 vCPUs (AMD EPYC).", "The learned potential PET-OMat, relaxation, and quasi-harmonic phonons in supercells (2-atom unit cell): 29 s on 4 vCPUs (AMD EPYC).", "r²SCAN single point, 18 runs: from 4 s (2 atoms, 20×20×20 k-mesh) to 24 s (8 atoms, 294 k-points) on 4 vCPUs, summing to 4.0 min.", "Together these used 22 vCPU-minutes."]}}